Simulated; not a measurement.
{"formula": "Ba2NiAu6Ge", "space_group": "R-3m", "property": "optical response and colour of a metal", "method": {"name": "r²SCAN", "program": "dft", "known_error": "In our tests on 21 metals, its reflectance near 633 nm missed the measured one by 4 percentage points in the median, but by 19 to 28 in copper, TiN and AuAl₂, and in an earlier test by 38 in VN."}, "notes": ["The spectrum is that of independent particles, without local fields or spin–orbit coupling. The free electrons' damping isn't calculated, but taken as 0.1 eV. The transitions between bands are smeared by 0.1 eV, and their lifetimes, which would smooth peaks and dips, are left out.", "A reflectance is a flat surface's at normal incidence, and the colour is that of its mirror reflection in daylight. They and ε are means over polarisations. The film is free-standing and has that mean ε, and the sunlight is AM1.5G. The sphere is far smaller than the wavelength, and a value for a range is a mean over photon energy. The dip is the lowest clear local minimum from 390 to 750 nm, and its place is only rough.", "r²SCAN puts the filled d bands of Au too high, so any transitions from them begin too low, in a true metal by some tenths of an eV.", "The lowest plasmon is taken as the first energy at which ε₁ rises through zero with an ε₂ under 2, or under 5 if that zero is sharp. The strongest peak of energy loss can lie far higher. Over 8 eV ε₁ often grazes zero, so the plasmon can be many eV wide, and another zero could have counted. Its energy hasn't been tested against measurement."], "structure": {"cell": {"a": 6.809, "c": 17.799}, "sites": [["Ba", "6c", 0, 0, 0.2809], ["Ni", "3a", 0, 0, 0], ["Au", "18h", 0.1414, 0.8586, 0.1043], ["Ge", "3b", 0, 0, 0.5]], "relaxed_in": "r²SCAN", "starting_structure": "a calculated one from the Alexandria database"}, "values": {"unscreened_plasma_energy_of_free_electrons_eV": 3.96, "least_unscreened_plasma_energy_over_polarisations_eV": 3.58, "polarisation_of_plasmon_and_onset": "across c", "lowest_plasmon_eV": 9.72, "interband_onset_eV": null, "reflectance_percent": {"450 nm": 47, "550 nm": 42, "633 nm": 50, "650 nm": 50}, "permittivity_at_633_nm": {"ε1": -1.3, "ε2": 14}, "dip_in_reflectance": {"wavelength_nm": 530, "reflectance_percent": 41}, "interband_ε2": {"0.5 eV": 35, "0.75 eV": 18, "1 eV": 19, "1.25 eV": 23, "1.5 eV": 17, "2 eV": 13, "3 eV": 10, "5 eV": 5.8}, "plasmonic_quality_−ε1/ε2_at_633_nm": 0.09, "colour_CIELAB": {"L*": 73, "a*": 7, "b*": -3, "C*": 7}, "sunlight_absorbed_by_an_opaque_piece_percent": 47, "daylight_through_a_10_nm_film_percent": 36, "width_of_hyperbolic_range_eV": 0.0, "absorption_of_a_small_sphere_in_water_um2_per_um3": {"400 to 700 nm": 20, "700 to 1350 nm": 7.5}, "mean_interband_ε2_from_800_to_2500_nm": 21}, "ground_state": {"method": "r²SCAN", "program": "dft", "energy_above_hull_meV_per_atom": 91, "magnetic_order": "none"}, "notes_on_the_results": {"notes": ["The free electrons' plasma energy is 3.96 eV (4.1 across c and 3.6 along c). The plasmon is given for light polarised across c, where the crystal conducts best. That polarisation's ε₁ first rises through zero at 1.07 eV, but with an ε₂ of 21 that is too damped to count as a plasmon. The lowest zero that is sharp, or has little loss, is the plasmon at 9.72 eV.", "For light polarised across c, the ε₂ of the transitions between bands is already over 1 at 0.3 eV, the lowest energy that is looked at, so no onset is given. A clear window, in which it stays under 1 just above the plasmon, is looked for only where the plasmon lies under 5 eV.", "At 633 nm, depending on the polarisation, it reflects 51% across c and 46% along c, a contrast of 5 points.", "The absorption of a small sphere of it in water has no strong, clear peak between 0.5 and 5 eV, but rises to 70 μm² per μm³ by 5 eV. The sphere's plasmon needs ε₁ near −3.5 and a small ε₂.", "From 3.91 eV to 6.45 eV, ε₁ is negative for one polarisation and positive for another, and that is the widest of several such stretches. But to count as hyperbolic it has to be larger in size than ε₂ in both, and no such range is 0.05 eV wide. Within that stretch it comes nearest at 5.04 eV, where ε is −1.4 + 5.7i across c and 1.4 + 5.7i along c."]}, "run_times": {"this_property": ["r²SCAN single point with independent-particle optics (10 atoms, 320 k-points, 166 bands, k·p interpolation between the k-points): 97 s on 4 vCPUs (Intel Xeon)."]}}